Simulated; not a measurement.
{"material": "amorphous SiO₂/largely crystalline HfO₂ with an oxide layer of 75% Al and 25% Pb", "family": "dipole layers between amorphous silica and largely crystalline hafnia", "design": {"dopant": "Pb", "codopant": "Al", "share": 75}, "added_cations_1e14_per_cm2": {"Al": 5.44, "Pb": 1.81}, "method": "Learned potentials made this structure. NEP89 quenched the two films, and PET-MAD relaxed them, and then, with every mass set to 25 u, melted the middle of the stack at 5000 K, held it at 3200 K for 4.5 ps, cooled it to 1400 K in 9 ps and then to 100 K, and relaxed it. r²SCAN at 500 eV (PAW, Γ point, dipole correction) then relaxed it for up to 12 steps, towards 0.12 eV/Å. Atoms tagged 0 stayed where the potentials put them, and those tagged 2 moved as one body. The undoped stacks' and crystalline oxides' values were calculated beforehand in the DFT code, with the same PAW files. A threshold shift is the vacuum step of a blank, which is the same stack with a layer of HfO₂, less this stack's.", "check_against_measurements": "This method missed its check: for six elements, differences between mean shifts were 0.32 V off, where 0.25 was allowed and predicting no change gives 0.44. That supports a large change's direction, and not its size. The other quantities are unchecked. Measured with Al alone, in other stacks: +40 mV for each 10¹⁴/cm² (Suarez-Segovia et al., IEEE Electron Device Letters), and +0.12 V for 0.56 nm of its oxide (Zheng et al., IEEE Transactions on Electron Devices, 2022). No measured shift was compared for Pb.", "limits": "There is no silicon channel, gate metal or fixed charge, and the layer was put at the interface by hand. The potentials have no explicit long-range electrostatics. PET-MAD's energies favour large dipoles more than r²SCAN's do, so it probably exaggerates differences between layers. The slab's free faces can set its gap. The melt's height is fixed by an assumed volume for each oxide, which the added thickness mostly repeats.", "note": "This is one small glass. Its step scatters from glass to glass by 0.6 to 1.2 V, depending on the layer, so only the mean of many is a prediction. A state's shares are as the DFT code divides it among the atoms, and another division would give other shares.", "zero_of_the_shifts": "The blank only adds HfO₂ to HfO₂, which should shift nothing, yet its vacuum step lies 0.26 ± 0.05 V from that of the stack with no layer, for an unknown cause. So the zero of these shifts is unsure by about that much, and those from the blank were mostly more negative than the measured ones. This layer's mean shift is negative from the blank and positive from the stack with no layer, so the calculation doesn't show which way it moves a threshold.", "threshold_shift_of_all_cells_V": {"mean": -0.208, "standard_error": 0.081, "cells": 128, "mean_from_the_stack_with_no_layer": 0.057}, "r2SCAN": {"vacuum_step_hafnia_less_silica_eV": -0.147, "slab_gap_eV": 4.194, "highest_filled_state_shares": {"O": 0.95, "Si": 0.0, "Hf": 0.04, "Al": 0.01, "Pb": 0.0}, "lowest_empty_state_shares": {"O": 0.41, "Si": 0.03, "Hf": 0.0, "Al": 0.0, "Pb": 0.56}, "threshold_shift_V": -0.627, "largest_force_left_eV_per_angstrom": 0.099, "dopants": {"Al": {"effective_coordination_number": 4.52, "oxygen_bond_angstrom": 1.829, "share_of_its_oxygens_on_Si": 0.25, "share_of_its_oxygens_on_Hf": 0.83}, "Pb": {"effective_coordination_number": 3.17, "oxygen_bond_angstrom": 2.37, "share_of_its_oxygens_on_Si": 0.83, "share_of_its_oxygens_on_Hf": 0.17}}, "Si_O_Si_bridges": 42, "oxygens_on_one_Si": 12, "O_O_bonds": 0}, "structure_from_the_learned_potentials": {"cell_angstrom": [10.5, 10.5, 29.0], "elements": "O O O O O O Si O O O O Si O Si O O O O O O Si Si O O O Si O O Si Si O O Si O O O Si Si O O O Si O Si O Si O O O O O Si Si Si O O Si Si O Si O Si O Si O O O Si O O O Si O O O Hf O O O Hf Hf Hf O O O Hf Hf O O O O O O O O O O O Hf O O Hf O Hf O Hf O O Hf Hf O O Hf O O Hf Hf Hf O O O O O Hf Hf Hf O O O O O O Hf O O O Hf Hf O O Hf Hf O O O Al Al O O Pb O O O Al Al Pb Al O O O Al O O", "tags": "1000110101101101010001000110101111010011010010111001100011011011001000101211222212112122121222211111122121122121211221122221211112122112111222121111111111111111111", "positions_angstrom": [[9.955, 6.659, 14.705], [0.661, 9.747, 8.311], [6.392, 0.08, 6.047], [7.056, 6.276, 7.936], [9.048, 2.644, 14.424], [6.459, 4.313, 9.696], [3.548, 4.322, 8.558], [6.413, 2.927, 14.3], [1.014, 5.761, 5.688], [2.213, 7.875, 9.069], [2.446, 7.95, 12.349], [2.032, 4.522, 5.987], [4.427, 6.736, 13.854], [7.108, 9.643, 9.983], [0.21, 8.219, 6.193], [8.545, 2.216, 9.641], [8.786, 9.761, 7.036], [4.122, 5.514, 9.534], [6.623, 9.384, 8.461], [3.448, 2.837, 9.206], [7.683, 5.137, 8.867], [2.88, 6.92, 13.568], [4.848, 4.446, 7.589], [6.923, 8.059, 6.111], [3.56, 4.6, 5.336], [1.104, 6.653, 9.443], [3.885, 0.049, 13.519], [0.083, 6.417, 8.1], [1.908, 9.494, 9.29], [8.781, 2.547, 8.061], [6.935, 8.269, 10.765], [4.133, 4.224, 11.551], [1.033, 8.413, 11.734], [2.225, 5.516, 12.905], [0.452, 0.403, 5.933], [1.749, 3.179, 11.939], [10.4, 6.648, 6.49], [6.131, 1.59, 6.614], [1.742, 5.298, 10.205], [8.315, 7.041, 12.639], [1.228, 3.154, 5.538], [2.471, 4.557, 11.592], [7.602, 1.926, 7.173], [0.953, 1.858, 6.5], [0.322, 7.36, 10.687], [5.069, 4.354, 5.982], [8.326, 5.985, 10.144], [6.388, 0.565, 10.478], [7.918, 1.862, 12.236], [2.431, 1.623, 7.109], [10.278, 2.245, 7.554], [7.65, 1.988, 13.878], [7.909, 1.226, 10.768], [3.51, 1.493, 8.301], [5.62, 2.829, 5.662], [5.017, 1.381, 7.767], [7.463, 6.83, 11.275], [5.254, 5.007, 10.607], [8.871, 6.285, 6.003], [3.586, 0.498, 15.014], [1.447, 9.734, 10.839], [7.275, 6.494, 6.345], [6.07, 6.035, 11.537], [9.337, 7.766, 13.684], [2.263, 4.556, 7.599], [8.531, 4.134, 7.929], [8.597, 10.256, 10.389], [10.399, 9.663, 6.866], [6.222, 5.468, 5.59], [3.064, 0.186, 9.11], [10.402, 8.664, 12.843], [7.186, 9.444, 6.926], [9.797, 4.292, 18.646], [4.021, 10.247, 23.652], [6.298, 10.167, 17.724], [9.198, 7.986, 19.502], [9.257, 2.6, 21.651], [7.517, 7.807, 23.607], [7.523, 10.25, 23.655], [5.768, 3.848, 23.235], [4.34, 0.439, 17.819], [7.52, 1.19, 22.13], [2.55, 1.601, 17.808], [7.308, 1.488, 20.047], [4.019, 2.554, 23.602], [0.116, 10.435, 17.698], [4.023, 6.434, 22.129], [9.27, 0.07, 21.841], [7.994, 3.519, 16.863], [4.018, 4.997, 23.66], [0.539, 1.77, 19.922], [2.263, 2.594, 21.649], [0.523, 4.994, 23.664], [9.265, 7.848, 21.649], [5.772, 0.071, 21.837], [8.951, 9.114, 17.34], [6.216, 8.251, 15.427], [0.826, 8.896, 16.53], [5.715, 3.134, 19.625], [7.449, 0.56, 14.596], [3.897, 4.014, 19.727], [5.773, 9.099, 23.227], [5.766, 2.598, 21.646], [5.833, 3.48, 16.156], [7.518, 4.999, 23.664], [9.164, 2.575, 19.537], [4.762, 1.231, 15.887], [0.513, 2.552, 23.605], [9.267, 3.849, 23.239], [7.853, 5.203, 18.215], [5.772, 5.318, 21.845], [4.076, 1.414, 19.919], [7.52, 6.437, 22.135], [3.712, 6.646, 19.845], [3.322, 9.398, 18.697], [2.274, 9.096, 23.227], [0.524, 6.431, 22.132], [2.008, 2.967, 16.331], [0.169, 1.809, 16.772], [2.279, 7.843, 21.643], [7.513, 2.556, 23.607], [4.027, 7.805, 23.6], [9.271, 5.322, 21.852], [2.24, 8.041, 19.558], [4.02, 1.185, 22.127], [3.748, 5.509, 18.141], [0.49, 6.605, 19.973], [7.863, 6.509, 19.75], [1.859, 4.302, 18.258], [0.528, 7.802, 23.599], [5.792, 4.856, 18.255], [2.272, 5.316, 21.842], [9.271, 9.101, 23.232], [3.797, 4.002, 16.45], [8.862, 8.735, 14.899], [0.521, 10.243, 23.658], [7.307, 9.655, 15.95], [2.427, 2.647, 19.56], [5.613, 2.221, 17.905], [2.268, 0.068, 21.838], [0.519, 1.184, 22.132], [2.269, 3.848, 23.235], [1.909, 6.862, 17.846], [5.773, 7.847, 21.643], [2.397, 1.642, 14.935], [7.47, 0.104, 18.96], [9.516, 2.991, 16.089], [7.597, 3.913, 19.743], [8.915, 0.936, 18.306], [10.383, 4.545, 13.513], [3.334, 9.775, 16.122], [6.264, 5.389, 15.788], [0.458, 9.265, 19.318], [0.536, 5.626, 18.412], [5.283, 6.784, 15.389], [3.364, 1.373, 11.873], [2.565, 8.073, 16.395], [0.424, 4.076, 15.664], [9.603, 6.613, 17.598], [7.867, 9.274, 19.923], [9.894, 7.825, 16.23], [4.104, 7.002, 16.734], [2.097, 7.315, 14.889]]}, "structure_after_r2SCAN": {"cell_angstrom": [10.5, 10.5, 29.0], "elements": "O O O O O O Si O O O O Si O Si O O O O O O Si Si O O O Si O O Si Si O O Si O O O Si Si O O O Si O Si O Si O O O O O Si Si Si O O Si Si O Si O Si O Si O O O Si O O O Si O O O Hf O O O Hf Hf Hf O O O Hf Hf O O O O O O O O O O O Hf O O Hf O Hf O Hf O O Hf Hf O O Hf O O Hf Hf Hf O O O O O Hf Hf Hf O O O O O O Hf O O O Hf Hf O O Hf Hf O O O Al Al O O Pb O O O Al Al Pb Al O O O Al O O", "tags": "1000110101101101010001000110101111010011010010111001100011011011001000101211222212112122121222211111122121122121211221122221211112122112111222121111111111111111111", "positions_angstrom": [[9.912, 6.64, 14.573], [0.661, 9.747, 8.311], [6.392, 0.08, 6.047], [7.056, 6.276, 7.936], [8.807, 2.683, 14.321], [6.451, 4.307, 9.695], [3.548, 4.322, 8.558], [6.158, 2.893, 14.136], [1.014, 5.761, 5.688], [2.233, 7.867, 9.016], [2.506, 7.849, 12.294], [2.032, 4.522, 5.987], [4.352, 6.46, 13.859], [7.033, 9.634, 9.994], [0.21, 8.219, 6.193], [8.534, 2.187, 9.623], [8.786, 9.761, 7.036], [4.137, 5.526, 9.515], [6.623, 9.384, 8.461], [3.448, 2.837, 9.206], [7.683, 5.137, 8.867], [2.832, 6.818, 13.56], [4.848, 4.446, 7.589], [6.923, 8.059, 6.111], [3.56, 4.6, 5.336], [1.125, 6.652, 9.413], [3.888, -0.026, 13.273], [0.083, 6.417, 8.1], [1.923, 9.477, 9.269], [8.781, 2.547, 8.061], [6.809, 8.248, 10.737], [4.064, 4.221, 11.522], [1.104, 8.37, 11.711], [2.095, 5.465, 12.879], [0.452, 0.403, 5.933], [1.616, 3.185, 11.83], [10.4, 6.648, 6.49], [6.131, 1.59, 6.614], [1.758, 5.294, 10.143], [8.317, 7.087, 12.536], [1.228, 3.154, 5.538], [2.395, 4.543, 11.563], [7.602, 1.926, 7.173], [0.953, 1.858, 6.5], [0.352, 7.356, 10.654], [5.069, 4.354, 5.982], [8.309, 6.004, 10.124], [6.309, 0.57, 10.414], [7.773, 1.898, 12.158], [2.431, 1.623, 7.109], [10.278, 2.245, 7.554], [7.438, 1.981, 13.783], [7.824, 1.223, 10.723], [3.51, 1.493, 8.301], [5.62, 2.829, 5.662], [5.017, 1.381, 7.767], [7.411, 6.834, 11.235], [5.229, 4.987, 10.612], [8.871, 6.285, 6.003], [3.446, 0.424, 14.724], [1.503, 9.701, 10.826], [7.275, 6.494, 6.345], [6.058, 5.994, 11.552], [9.353, 7.784, 13.57], [2.263, 4.556, 7.599], [8.531, 4.134, 7.929], [8.514, 10.237, 10.423], [10.399, 9.663, 6.866], [6.222, 5.468, 5.59], [3.064, 0.186, 9.11], [10.466, 8.668, 12.791], [7.186, 9.444, 6.926], [9.476, 4.043, 18.192], [3.653, 9.978, 23.363], [6.016, 10.003, 17.442], [8.847, 7.786, 19.22], [8.889, 2.332, 21.361], [7.149, 7.538, 23.317], [7.155, 9.981, 23.365], [5.4, 3.579, 22.945], [4.055, 0.232, 17.54], [7.152, 0.921, 21.84], [2.252, 1.371, 17.5], [6.966, 1.29, 19.755], [3.65, 2.286, 23.312], [-0.082, 10.369, 17.651], [3.655, 6.166, 21.839], [8.902, -0.198, 21.551], [7.635, 3.183, 16.715], [3.649, 4.729, 23.371], [0.194, 1.471, 19.529], [1.895, 2.325, 21.36], [0.155, 4.725, 23.375], [8.897, 7.579, 21.36], [5.404, -0.197, 21.548], [8.728, 8.929, 17.198], [6.148, 8.096, 15.236], [0.664, 8.843, 16.478], [5.426, 2.964, 19.408], [7.256, 0.538, 14.476], [3.56, 3.753, 19.503], [5.404, 8.831, 22.937], [5.398, 2.329, 21.357], [5.52, 3.253, 16.027], [7.15, 4.73, 23.375], [8.785, 2.408, 19.232], [4.519, 1.234, 15.656], [0.145, 2.283, 23.316], [8.899, 3.58, 22.95], [7.477, 5.054, 17.813], [5.404, 5.05, 21.555], [3.677, 1.081, 19.626], [7.152, 6.169, 21.845], [3.363, 6.421, 19.623], [2.895, 9.028, 18.156], [1.906, 8.828, 22.938], [0.156, 6.163, 21.843], [1.757, 2.778, 16.055], [-0.08, 1.659, 16.538], [1.911, 7.575, 21.353], [7.144, 2.287, 23.318], [3.659, 7.536, 23.311], [8.903, 5.053, 21.563], [1.843, 7.767, 19.293], [3.652, 0.917, 21.838], [3.433, 5.293, 17.936], [0.158, 6.333, 19.673], [7.502, 6.318, 19.377], [1.552, 4.042, 18.005], [0.16, 7.534, 23.31], [5.427, 4.602, 18.049], [1.903, 5.047, 21.553], [8.903, 8.832, 22.943], [3.523, 3.874, 16.186], [8.816, 8.754, 14.739], [0.153, 9.974, 23.368], [7.188, 9.538, 15.759], [2.11, 2.397, 19.285], [5.266, 2.014, 17.714], [1.9, -0.201, 21.549], [0.151, 0.915, 21.842], [1.901, 3.579, 22.945], [1.627, 6.586, 17.588], [5.404, 7.578, 21.353], [2.199, 1.507, 14.584], [7.169, -0.102, 18.702], [9.271, 2.911, 16.013], [7.291, 3.757, 19.449], [8.599, 0.741, 18.032], [10.169, 4.496, 13.382], [3.233, 9.703, 15.814], [6.297, 5.3, 15.895], [0.138, 9.044, 19.21], [0.221, 5.385, 18.081], [5.217, 6.631, 15.384], [3.196, 1.377, 11.767], [2.466, 8.07, 16.383], [0.201, 3.973, 15.506], [9.344, 6.449, 17.327], [7.513, 9.07, 19.671], [9.767, 7.754, 16.106], [3.981, 6.856, 16.664], [2.051, 7.329, 14.831]]}, "run_times": ["melt and quench of 2 cells with the learned potential PET-MAD, 64 runs (163 atoms): 2,264 to 5,360 s each on 4 vCPUs (AMD EPYC, Intel Xeon).", "r²SCAN relaxation, 128 runs (163 atoms): 98 to 851 s each on 16 vCPUs (AMD EPYC, Intel Xeon).", "HSE06 single point, 4 runs (163 atoms): 408 to 839 s each on 16 vCPUs (AMD EPYC, Intel Xeon)."]}